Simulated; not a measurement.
{"formula": "Fe2P3Se", "space_group": "Pm", "property": "Bader charges", "method": {"name": "r²SCAN, with Bader's analysis of the density", "program": "our DFT code", "known_error": "In our tests on over 100 crystals, our DFT code's and VASP's mean charges of an element differed by 0.01 e in the median, and by about 0.3 e at most, in perchlorates, where our DFT code's match a calculation with all the electrons."}, "notes": ["Sites are numbered by element in the order of the structure's list, and are given only where an element's atoms differ by 0.05 e or more.", "A Bader charge is not an oxidation state: in a salt it's usually smaller, and in an alloy it also counts how the atoms share the space.", "Our own script averages the atoms' charges, and gives any maximum of the density on a bond between two like atoms of a non-metal or metalloid to those atoms.", "Electrons between the atoms, as in an electride, count as an atom's unless the density has a maximum there.", "The remaining notes are on the crystal's structure and ground state.", "r²SCAN can give a metal moments that are too large, or that the real one lacks, and can choose the wrong order."], "values": {"mean_charges_e": {"Fe": 0.45, "P": -0.2, "Se": -0.31}, "charges_of_unlike_sites_e": {"P1": -0.25, "P2": -0.24, "P3": -0.1}, "mean_basin_volumes_Å3": {"Fe": 9.8, "P": 15.2, "Se": 17.2}}, "structure": {"cell": {"a": 4.899, "b": 2.954, "c": 5.69, "beta": 90.32}, "sites": [["Fe", "1a", 0, 0, 0], ["Fe", "1b", 0.4873, 0.5, 0.5105], ["P", "1a", 0.1655, 0, 0.3773], ["P", "1a", 0.8159, 0, 0.6322], ["P", "1b", 0.2984, 0.5, 0.859], ["Se", "1b", 0.6645, 0.5, 0.1313]], "relaxed_in": "r²SCAN", "starting_structure": "a calculated one from the Open Quantum Materials Database"}, "ground_state": {"method": "r²SCAN", "program": "our DFT code", "energy_above_hull_meV_per_atom": 75, "magnetic_order": "ferrimagnetic"}, "run_times": {"this_property": ["Our DFT code, r²SCAN single point with Bader charges (6 atoms, 1,008 k-points, spin-polarised): 39 s on 16 vCPUs (AMD EPYC)."]}}